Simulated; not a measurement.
{"formula": "Ag3IrCl7", "space_group": "Cm", "property": "Bader charges", "method": {"name": "r²SCAN+rVV10, with Bader's analysis of the density", "program": "our DFT code", "known_error": "In our tests on over 100 crystals, our DFT code's and VASP's mean charges of an element differed by 0.01 e in the median, and by about 0.3 e at most, in perchlorates, where our DFT code's match a calculation with all the electrons."}, "notes": ["Sites are numbered by element in the order of the structure's list, and are given only where an element's atoms differ by 0.05 e or more.", "A Bader charge is not an oxidation state: in a salt it's usually smaller, and in an alloy it also counts how the atoms share the space.", "Our own script averages the atoms' charges, and gives any maximum of the density on a bond between two like atoms of a non-metal or metalloid to those atoms.", "Electrons between the atoms, as in an electride, count as an atom's unless the density has a maximum there.", "The values leave out spin–orbit coupling."], "caution": "The crystal's structure or ground state is in some doubt; see the notes after the results.", "values": {"mean_charges_e": {"Ag": 0.66, "Ir": 1.12, "Cl": -0.44}, "charges_of_unlike_sites_e": {"Cl1": -0.51, "Cl2": -0.46, "Cl3": -0.44, "Cl4": -0.43, "Cl5": -0.41}, "mean_basin_volumes_Å3": {"Ag": 20.0, "Ir": 14.3, "Cl": 25.5}}, "structure": {"cell": {"a": 10.522, "b": 7.758, "c": 6.966, "beta": 117.25}, "sites": [["Ag", "2a", 0, 0, 0], ["Ag", "4b", -0.0314, 0.3144, 0.5404], ["Ir", "2a", 0.4668, 0, 0.0387], ["Cl", "2a", 0.0014, 0, 0.6047], ["Cl", "2a", 0.2995, 0, 0.1749], ["Cl", "2a", 0.6378, 0, 0.9133], ["Cl", "4b", 0.0888, 0.2838, 0.2876], ["Cl", "4b", 0.3426, 0.2108, 0.7874]], "relaxed_in": "r²SCAN+rVV10", "starting_structure": "a calculated one from the Alexandria database"}, "ground_state": {"method": "r²SCAN+rVV10", "program": "our DFT code", "energy_above_hull_meV_per_atom": 49, "magnetic_order": "none"}, "notes_on_the_results": {"notes": ["The remaining notes are on the crystal's structure and ground state.", "The crystal's relaxation moved far from the starting structure.", "The ground state's Fermi level lies about 0.4 eV below a gap of about 1.9 eV, with 1 hole between them for every 11 atoms.", "In our runs, under 1% of the halogen-rich crystals that began from a measured structure were metals without moments. So the real crystal may distort, split its valences or take moments, and have a gap, though HSE06 seldom opened one in such a metal's own structure."]}, "run_times": {"this_property": ["Our DFT code, r²SCAN+rVV10 single point with Bader charges (11 atoms, 384 k-points): 40 s on 16 vCPUs (Intel Xeon)."]}}